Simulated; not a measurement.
{"formula": "NiPtZnIn", "space_group": "F-43m", "property": "optical response and colour of a metal", "method": {"name": "r²SCAN", "program": "dft", "known_error": "In our tests on 21 metals, its reflectance near 633 nm missed the measured one by 4 percentage points in the median, but by 19 to 28 in copper, TiN and AuAl₂, and in an earlier test by 38 in VN."}, "notes": ["The spectrum is that of independent particles, without local fields or spin–orbit coupling. The free electrons' damping isn't calculated, but taken as 0.1 eV. The transitions between bands are smeared by 0.1 eV, and their lifetimes, which would smooth peaks and dips, are left out.", "A reflectance is a flat surface's at normal incidence, and the colour is that of its mirror reflection in daylight. They and ε are means over polarisations. The film is free-standing and has that mean ε, and the sunlight is AM1.5G. The sphere is far smaller than the wavelength, and a value for a range is a mean over photon energy. The dip is the lowest clear local minimum from 390 to 750 nm, and its place is only rough.", "The lowest plasmon is taken as the first energy at which ε₁ rises through zero with an ε₂ under 2, or under 5 if that zero is sharp. The strongest peak of energy loss can lie far higher. Over 8 eV ε₁ often grazes zero, so the plasmon can be many eV wide, and another zero could have counted. Its energy hasn't been tested against measurement."], "structure": {"cell": {"a": 6.195}, "sites": [["Ni", "4a", 0, 0, 0], ["Pt", "4b", 0.5, 0.5, 0.5], ["Zn", "4c", 0.25, 0.25, 0.25], ["In", "4d", 0.75, 0.75, 0.75]], "relaxed_in": "r²SCAN", "starting_structure": "a calculated one from the Open Quantum Materials Database"}, "values": {"unscreened_plasma_energy_of_free_electrons_eV": 7.17, "lowest_plasmon_eV": 12.7, "interband_onset_eV": null, "reflectance_percent": {"450 nm": 47, "550 nm": 52, "633 nm": 43, "650 nm": 44}, "permittivity_at_633_nm": {"ε1": 0.45, "ε2": 11}, "dip_in_reflectance": {"wavelength_nm": 640, "reflectance_percent": 43}, "interband_ε2": {"0.5 eV": 12, "0.75 eV": 5.2, "1 eV": 6.8, "1.25 eV": 8.9, "1.5 eV": 10, "2 eV": 11, "3 eV": 9.2, "5 eV": 11}, "colour_CIELAB": {"L*": 76, "a*": -9, "b*": 2, "C*": 9}, "sunlight_absorbed_by_an_opaque_piece_percent": 36, "daylight_through_a_10_nm_film_percent": 30, "absorption_of_a_small_sphere_in_water_um2_per_um3": {"400 to 700 nm": 22, "700 to 1350 nm": 7.4}, "mean_interband_ε2_from_800_to_2500_nm": 7.9}, "ground_state": {"method": "r²SCAN", "program": "dft", "energy_above_hull_meV_per_atom": 125, "magnetic_order": "none"}, "notes_on_the_results": {"notes": ["The mean ε₁ first rises through zero at 1.93 eV, but with an ε₂ of 11 that is too damped to count as a plasmon. The lowest zero that is sharp, or has little loss, is the plasmon at 12.70 eV.", "Up to 8 eV, the mean ε₂ of the transitions between bands has local peaks of 16 at 2.3 eV, 13 at 5.1 eV and 7.6 at 7.6 eV. It is already over 1 at 0.3 eV, the lowest energy that is looked at, so no onset is given. A clear window, in which it stays under 1 just above the plasmon, is looked for only where the plasmon lies under 5 eV.", "Between 0.5 and 5 eV, a small sphere of it in water absorbs with its most prominent peak at 3.76 eV, where its cross-section for each volume is 46 μm² per μm³ and ε is −0.30 + 7.2i. The sphere's plasmon needs ε₁ near −3.5 and a small ε₂."]}, "run_times": {"this_property": ["r²SCAN single point with independent-particle optics (4 atoms, 1,024 k-points, 61 bands, k·p interpolation between the k-points): 27 s on 4 vCPUs (AMD EPYC)."]}}